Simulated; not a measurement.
{"formula": "NaTbSe2", "space_group": "R-3m", "property": "lattice thermal conductivity", "of": {"temperature_K": 600}, "method": {"name": "the phonons' Boltzmann equation with three-phonon, four-phonon and isotope scattering, and wave-like tunnelling between branches, on forces from r²SCAN+rVV10", "program": "Our DFT code, phono3py 4.13 and FourPhonon 1.3, with our own scripts for the force constants", "known_error": "In our test of r²SCAN near 300 K on 7 crystals with such strongly damped phonons, it was typically a factor of 1.4 from the measured value, and mostly too low."}, "notes": ["The crystal is taken as perfectly ordered, and any mixing of its elements on one kind of site, as in a solid solution, would usually lower the conductivity, and greatly if their masses differ widely.", "The conductivity is a mean over directions, for the perfect lattice as it is at 0 K, whether or not that survives to this temperature.", "The force constants were fitted to the forces in 108 randomly displaced supercells, with Born charges found by perturbation theory in our DFT code with r²SCAN.", "The strongest bonds set the cubic forces' share, which says little of a loosely held atom.", "The carriers' medians are weighted by the heat that each mode carries, and that of the free path needn't be the product of the other two. These medians follow whichever modes still carry the heat, so more scattering can raise them.", "The carriers' speed along a direction is only its part that way, and the figures that name no direction are of the mean.", "Branches are counted from the lowest at each wavevector.", "The phonons' mesh has 3,249 wavevectors, and a listed mode's share of the heat is that of all its equivalent wavevectors together. The modes nearest Γ also stand for the longer waves that the mesh misses, so their shares, and those of the lowest frequencies, depend on the mesh. The four-phonon rates are sampled at random, so the lifetime and share of a mode that is scattered mostly that way can be far off.", "Tunnelling between branches is in the conductivity, and is left out of the shares of the heat and of the medians.", "The 4f levels of Tb, which scatter phonons and hold heat in a real crystal, are left out.", "Wavevectors q are in the reciprocal axes of the conventional cell.", "Our tests of these vibrations against measurement had no crystal with a partly filled 4f shell in the core.", "The remaining notes are on the crystal's structure and ground state.", "Tb is calculated as trivalent, with its 4f electrons held in the core, so their moment and levels are left out. Its PAW file is pslibrary's, regenerated with an added f projector that was set by agreement with VASP.", "The gap in r²SCAN+rVV10 is usually too narrow, but the 4f levels that are left out, above all Pr's and Tb's, can really lie inside a wide gap, and make the real one narrower still."], "caution": "Some of these results are doubtful; see the notes after them.", "values": {"conductivity_W_per_m_K": 1.8, "conductivity_by_axis_W_per_m_K": {"a": 2.2, "b": 2.2, "c": 0.83}, "isotopically_pure_conductivity_W_per_m_K": 1.8, "conductivity_in_100_nm_grains_W_per_m_K": 1.6, "conductivity_by_axis_within_one_100_nm_grain_W_per_m_K": {"a": 2.0, "b": 2.0, "c": 0.68}, "frequency_below_which_heat_is_carried_in_100_nm_grains_cm-1": {"50%": 68, "90%": 138}, "percent_of_heat_by_the_lowest_three_branches_in_100_nm_grains": 85, "lattice_thermal_diffusivity_mm2_per_s": 1.1, "isochoric_heat_capacity_MJ_per_m3_K": 1.62, "heat_carriers": {"median_free_path_nm": 9.1, "median_speed_km_per_s": 1.8, "median_lifetime_ps": 5.3, "percent_of_heat_capacity_that_carries_half_the_heat": 4.1}, "heat_carriers_along_the_best_direction": {"median_speed_km_per_s": 1.4, "median_lifetime_ps": 5.3, "percent_of_heat_capacity_that_carries_half_the_heat": 2.7}, "heat_carriers_along_the_worst_direction": {"median_speed_km_per_s": 1.2, "median_lifetime_ps": 5.9, "percent_of_heat_capacity_that_carries_half_the_heat": 0.73}, "frequency_below_which_heat_is_carried_cm-1": {"50%": 65, "90%": 132}, "percent_of_heat_by_frequency_cm-1": {"0 to 20": 7, "20 to 40": 17, "40 to 60": 20, "60 to 80": 25, "80 to 100": 17, "100 to 120": 2, "120 to 140": 4, "140 to 160": 4, "over 160": 4}, "percent_of_heat_by_branch": {"1": 17, "2": 33, "3": 36, "4": 2, "5": 2, "6": 2, "7 to 12": 8}, "modes_that_carry_the_most_heat": [{"branch": 3, "at": "q = (1/19, 0, 0)", "equivalent_wavevectors": 6, "frequency_cm-1": 21, "speed_km_per_s": 4.2, "lifetime_ps": 20, "percent_of_heat": 2.8}, {"branch": 2, "at": "q = (1/19, 0, 1/3)", "equivalent_wavevectors": 6, "frequency_cm-1": 16, "speed_km_per_s": 2.1, "lifetime_ps": 62, "percent_of_heat": 2.1}, {"branch": 2, "at": "q = (1/19, 0, 0)", "equivalent_wavevectors": 6, "frequency_cm-1": 12, "speed_km_per_s": 2.6, "lifetime_ps": 22, "percent_of_heat": 1.1}, {"branch": 1, "at": "q = (0, 1/19, 1/3)", "equivalent_wavevectors": 6, "frequency_cm-1": 16, "speed_km_per_s": 2.2, "lifetime_ps": 30, "percent_of_heat": 1.1}, {"branch": 3, "at": "q = (0, 0, 1/3)", "equivalent_wavevectors": 2, "frequency_cm-1": 18, "speed_km_per_s": 3.3, "lifetime_ps": 30, "percent_of_heat": 1.1}, {"branch": 1, "at": "q = (1/19, 0, 1/3)", "equivalent_wavevectors": 6, "frequency_cm-1": 15, "speed_km_per_s": 2.0, "lifetime_ps": 34, "percent_of_heat": 1.1}, {"branch": 2, "at": "q = (2/19, 0, 1/3)", "equivalent_wavevectors": 6, "frequency_cm-1": 25, "speed_km_per_s": 2.1, "lifetime_ps": 37, "percent_of_heat": 1.0}, {"branch": 3, "at": "q = (0, 1/19, 1/3)", "equivalent_wavevectors": 6, "frequency_cm-1": 26, "speed_km_per_s": 3.5, "lifetime_ps": 9.9, "percent_of_heat": 0.9}], "heat_capacity_weighted_anharmonic_linewidth_percent_of_frequency": 4.6, "that_linewidth_without_four_phonon_scattering_percent": 2.0, "cubic_forces_at_classical_thermal_displacements_percent_of_harmonic": 29, "four_phonon_percent_of_heat_carrying_phonons_scattering": 19, "tunnelling_percent_of_conductivity": 9}, "structure": {"cell": {"a": 4.122, "c": 20.594}, "sites": [["Na", "3a", 0, 0, 0], ["Tb", "3b", 0, 0, 0.5], ["Se", "6c", 0, 0, 0.2446]], "relaxed_in": "r²SCAN+rVV10", "starting_structure": "a calculated one from the Materials Project"}, "ground_state": {"method": "r²SCAN+rVV10", "program": "our DFT code", "energy_above_hull_meV_per_atom": 0, "magnetic_order_without_4f_moments": "none"}, "notes_on_the_results": {"notes": ["The conductivity would be 34% higher without four-phonon scattering, and 1% higher in the relaxation-time approximation.", "Our own correction for the longest sound waves, which phono3py's mesh samples poorly, gives 4% of the conductivity.", "The grains' walls are taken to scatter every phonon. The conductivity in grains includes 0.15 W/(m K) of tunnelling, which was calculated again with the walls' scattering added to the modes' widths. The values by axis within one grain include tunnelling.", "Tunnelling isn't calculated again for the mean values without four-phonon scattering and with one isotope of each element, but is held at 0.15 W/(m K).", "By the fitted force constants, the lowest optical mode at Γ is 112 cm⁻¹, moving the atoms mostly perpendicular to c, with 45% of its kinetic energy on Tb, 35% on Na and 20% on Se; and the lowest mode of the waves that double the cell, at q = (0, 0, 3/2), is 36 cm⁻¹, moving the atoms mostly perpendicular to c, with 59% of its kinetic energy on Tb and 41% on Se. Under 40 cm⁻¹ the fit can be off by tens of cm⁻¹, and can hide a weak instability. A mode can be low because its atoms are heavy, so these shares needn't show which atom is held most loosely.", "At 600 K its phonons are strongly damped. Heat then also shifts their frequencies, which is left out, and can change the value by a third or more.", "A separate calculation of its harmonic spectrum, by frozen waves, found no imaginary mode at its own wavevectors."]}, "run_times": {"this_property": ["Drawing of randomly displaced supercells: 1 s on 4 vCPUs (AMD EPYC).", "Our DFT code, r²SCAN+rVV10 single point, 54 runs: from 9 s (32 atoms, 2×2×2 k-mesh) to 29 s (32 atoms, 24 k-points) on 16 vCPUs (AMD EPYC), summing to 14 min.", "Our DFT code, r²SCAN+rVV10 single point, 58 runs: from 11 s (16 atoms, 2×2×2 k-mesh) to 36 s (28 atoms, 2×2×2 k-mesh) on 4 vCPUs (AMD EPYC), summing to 22 min.", "Our DFT code, r²SCAN DFPT permittivity and Born charges with their ground state (4 atoms, 108 k-points, 864-point k-mesh for the field's response in a reduced basis, 1,176-point k-mesh for the sum of the electric susceptibility): 4.0 min on 4 vCPUs (AMD EPYC).", "phono3py and FourPhonon, phonon Boltzmann transport with three-phonon scattering and randomly sampled four-phonon processes, after a fit of force constants to given forces (4 atoms, 3,249 three-phonon q-points): 2.1 min on 16 vCPUs (Intel Xeon).", "Together these used 5.9 vCPU-hours."]}}